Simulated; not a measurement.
{"formula": "VMo2CoP4", "space_group": "P-3m1", "property": "phonon-limited electrical resistivity", "method": {"name": "An attempt at harmonic phonons and their coupling to each spin's electrons by linear response in PBEsol, without spin–orbit coupling", "program": "dft", "known_error": "It leaves out magnons and disorder of the spins, and in our tests it gave 0.24 to 0.79 times the measured resistivities of seven magnets that are ordered at 300 K, and Fe's current a polarisation of 21%, against 77% measured in a film (arXiv:2412.20531)."}, "notes": ["It's in PBEsol since we don't run r²SCAN's linear response on magnets.", "The remaining notes are on the crystal's structure and ground state.", "r²SCAN puts the magnetic metals Cr, Fe and Co too low in energy beside many of their compounds, so one that has been made can seem unstable, most of all where that element is among its competing phases.", "r²SCAN can give a metal moments that are too large, or that the real one lacks, and can choose the wrong order."], "structure": {"cell": {"a": 3.259, "c": 11.813}, "sites": [["V", "1a", 0, 0, 0], ["Mo", "2c", 0, 0, 0.2641], ["Co", "1b", 0, 0, 0.5], ["P", "2d", "1/3", "2/3", 0.1287], ["P", "2d", "1/3", "2/3", 0.3965]], "relaxed_in": "r²SCAN", "starting_structure": "a calculated one from the Open Quantum Materials Database"}, "values": {"resistivity_300K_microohm_cm": null}, "ground_state": {"method": "r²SCAN", "program": "dft", "energy_above_hull_meV_per_atom": 14, "magnetic_order": "antiferromagnetic"}, "notes_on_the_results": {"notes": ["No value is given. PBEsol loses its moments, so the response would be of another state than the ground state's. Either state may be the real one."]}, "run_times": {"this_property": ["PBEsol single point (16 atoms, 40 k-points, spin-polarised): 19 s on 4 vCPUs (Intel Xeon).", "PBEsol single point, 2 runs (16 atoms, 396 k-points): 12 s and 39 s (spin-polarised) on 16 vCPUs (Intel Xeon).", "PBEsol relaxation (16 atoms, 180 k-points, 6 steps): 15 s on 16 vCPUs (Intel Xeon).", "Together these used 19 vCPU-minutes."]}}